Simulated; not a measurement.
{"formula": "La6Ag5Sn", "space_group": "Immm", "property": "orbital make-up of the electronic states", "method": {"name": "r²SCAN, with Löwdin's projections of the states", "program": "our DFT code", "known_error": "In our tests on 61 crystals, our DFT code and VASP agreed within 0.05 eV on a centre and 1 point on a share nine times in ten, but another choice of orbitals often changes a share by 10 to 60% of itself, and typically moves a centre by 0.1 eV, or by 0.3 for an early metal's d and 0.7 for a metal's p."}, "notes": ["Our DFT code projects the states on free atoms' orbitals, made orthogonal by Löwdin's method, and our own script averages over energy, so counts and shares are approximate.", "A shell's centre is the mean energy of the middle 80% of its filled states, over all its element's atoms, and its marks are the means around their 10% and 90% points. Its count includes its share of the bonds, so a formally empty shell has one too.", "Energies are from the Fermi level, and states are counted down to −12 eV, or −17 for La 5d, Sn 5s and Sn 5p. A shell may have gaps between its marks, so its centre is a mean and needn't be a level. Weight in a distant band can pull a mark far out, and the centre too.", "Densities of states are of both spins, and are converged to about 5%, except beside narrow peaks and in dips. Those at the Fermi level are averaged over about 0.1 eV, so beside a steep edge they take in its tail.", "The rest of the states lies in shells that aren't named, such as most elements' outer s, or in no orbital, as between the atoms. Most metals' empty p shells aren't projected on, so their neighbours' counts and shares take in part of that weight.", "The d shell of La is wide enough to take in part of the neighbours' states, so its weight in the filled states and at the Fermi level can be too high.", "The f shell of La is empty in the free atom, so its count is mixed in from other states, and its weight in the filled states and at the Fermi level depends much on the projection.", "These states are calculated without spin–orbit coupling, which would split Sn 5p."], "structure": {"cell": {"a": 5.415, "b": 7.731, "c": 16.274}, "sites": [["La", "4g", 0, 0.2449, 0], ["La", "8l", 0, 0.253, 0.3309], ["Ag", "2b", 0, 0.5, 0.5], ["Ag", "4i", 0, 0, 0.1664], ["Ag", "4j", 0.5, 0, 0.3331], ["Sn", "2c", 0.5, 0.5, 0]], "relaxed_in": "r²SCAN", "starting_structure": "a calculated one from the Alexandria database"}, "values": {"filled_shells": {"La 5d": {"electrons_per_atom": 2.2, "centre_eV": -1.82, "lower_mark_eV": -4.9, "upper_mark_eV": -0.2}, "La 4f": {"electrons_per_atom": 0.1, "centre_eV": -1.44, "lower_mark_eV": -5.0, "upper_mark_eV": -0.1}, "Ag 4d": {"electrons_per_atom": 9.7, "centre_eV": -5.06, "lower_mark_eV": -5.3, "upper_mark_eV": -4.8}, "Sn 5s": {"electrons_per_atom": 1.4, "centre_eV": -7.36, "lower_mark_eV": -7.5, "upper_mark_eV": -5.5}, "Sn 5p": {"electrons_per_atom": 2.9, "centre_eV": -1.88, "lower_mark_eV": -3.5, "upper_mark_eV": -0.8}}, "states_at_the_fermi_level_per_eV_per_atom": 0.99, "mean_states_per_eV_per_atom_in_ranges_from_the_fermi_level": {"−1.5 to 0 eV": 0.6, "−0.3 to 0 eV": 0.73, "0 to 0.3 eV": 1.38, "0 to 1.5 eV": 1.46}, "shares_at_the_fermi_level_percent": {"La 5d": 76, "La 4f": 6, "Ag 4d": 4, "Sn 5p": 3, "the rest": 12}, "states_at_the_fermi_level_per_eV_per_atom_of_its_element": {"La 5d": 1.51, "La 4f": 0.11, "Ag 4d": 0.091, "Sn 5s": 0.027, "Sn 5p": 0.3}}, "ground_state": {"method": "r²SCAN", "program": "our DFT code", "energy_above_hull_meV_per_atom": 38, "magnetic_order": "none"}, "notes_on_the_results": {"notes": ["Within 1.5 eV of the Fermi level the density of states, per eV and atom and averaged over about 0.1 eV, is highest (4.28) at the upper end of that range. Within 1.5 eV of the Fermi level it is lowest (0.37) at −1.10 eV."]}, "run_times": {"this_property": ["Our DFT code, r²SCAN single point with density of states (12 atoms, 7×7×7 k-mesh, 13×13×13 k-mesh for the density of states): 80 s on 16 vCPUs (AMD EPYC)."]}}